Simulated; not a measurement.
{"formula": "Ca2SnBr6", "space_group": "R-3m", "property": "electric field gradients and quadrupole couplings", "method": {"name": "r²SCAN+rVV10", "program": "dft", "known_error": "In our tests on 74 crystals, 83 quadrupole couplings of various elements lay typically 10% from the measured ones, and within 25% four times in five, though small ones can be far off."}, "notes": ["The gradients are for atoms at rest. Vzz is the tensor's principal value of largest size. A coupling is the size of eQVzz/h, for the isotope's tabulated quadrupole moment Q (Stone, IAEA, INDC(NDS)-0833, 2021). A site's number counts its element's sites in the structure's order.", "Spin–orbit coupling is left out, which can move the gradients at and beside Sn. In our tests it moved some heavy elements' by next to nothing, and Bi's in Bi₂Se₃ by over half.", "The remaining notes are on the crystal's structure and ground state.", "The gap of a halide in r²SCAN+rVV10 is typically 25 to 35% too narrow, by our tests."], "values": {"sites": {"Ca": {"Vzz_1e21_V_per_m2": 0.85, "asymmetry": 0.0, "isotope": "43Ca", "quadrupole_coupling_size_MHz": 0.841, "highest_NQR_line_MHz": 0.18}, "Sn": {"Vzz_1e21_V_per_m2": 1.43, "asymmetry": 0.0}, "Br1": {"Vzz_1e21_V_per_m2": -2.76, "asymmetry": 0.0, "Vzz_axis": "along c", "isotope": "79Br", "quadrupole_coupling_size_MHz": 20.6, "highest_NQR_line_MHz": 10.3}, "Br2": {"Vzz_1e21_V_per_m2": -2.89, "asymmetry": 0.0, "Vzz_axis": "along c", "isotope": "79Br", "quadrupole_coupling_size_MHz": 21.6, "highest_NQR_line_MHz": 10.8}, "Br3": {"Vzz_1e21_V_per_m2": 0.5, "asymmetry": 0.0, "Vzz_axis": "along c", "isotope": "79Br", "quadrupole_coupling_size_MHz": 3.77, "highest_NQR_line_MHz": 1.88}}}, "structure": {"cell": {"a": 4.246, "c": 56.583}, "sites": [["Ca", "6c", 0, 0, 0.445], ["Sn", "3a", 0, 0, 0], ["Br", "6c", 0, 0, 0.0843], ["Br", "6c", 0, 0, 0.1943], ["Br", "6c", 0, 0, 0.3032]], "relaxed_in": "r²SCAN+rVV10", "starting_structure": "a calculated one, made by putting other elements into a structure from the Materials Project or the Crystallography Open Database and relaxing it with the learned potential PET-OMat"}, "ground_state": {"method": "r²SCAN+rVV10", "program": "dft", "energy_above_hull_meV_per_atom": 19, "magnetic_order": "none"}, "notes_on_the_results": {"notes": ["By Löwdin's projections, Br1's p orbital along the axis of Vzz holds 1.84 electrons, and the two across it 1.82 each on average; Br2's p orbital along the axis of Vzz holds 1.84 electrons, and the two across it 1.82 each on average; Br3's p orbital along the axis of Vzz holds 1.79 electrons, and the two across it 1.77 each on average. These counts move charge from anions to cations, so they compare only between sites with like neighbours, and to about 0.03 electron. In our tests an imbalance of under 0.2 electron followed the gradient poorly."]}, "run_times": {"this_property": ["r²SCAN+rVV10 single point with electric field gradients (9 atoms, 169 k-points): 22 s on 4 vCPUs (Intel Xeon).", "r²SCAN+rVV10 single point (9 atoms, 169 k-points): 33 s on 4 vCPUs (Intel Xeon).", "Together these used 3.7 vCPU-minutes."]}}